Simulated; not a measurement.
{"formula": "ZnPo", "space_group": "F-43m", "property": "Seebeck coefficient against doping and temperature", "of": {"carriers": "electrons"}, "method": {"name": "Boltzmann equation at a constant relaxation time, on HSE06's bands with spin–orbit coupling, as our own script fitted them to its levels and r²SCAN's", "program": "The DFT code and BoltzTraP2 26.3.1", "known_error": "In our tests on five undoped semimetals at 300 K, it had the wrong sign in two, and missed the measured coefficients by 8 to 79 μV/K, while it gave another, Fe₂VAl, a false gap of about 1 eV. In later tests with the DFT code on ScAs and WSi₂, whose bands overlap by over 1 eV, it had the right signs, and missed their small coefficients by up to 7 μV/K. In our tests on 16 doped crystals with gaps under 1 eV in r²SCAN, it missed 66 measured coefficients by 20 μV/K in the median, and nine in ten by under 70."}, "notes": ["BoltzTraP2 interpolated the bands from 80 k-points that symmetry leaves distinct, and misses further points near the edges by about 1 meV.", "The undoped values hang on the gap, and the coefficient above all on the assumption that electrons and holes have the same relaxation time.", "Each mass is that of one parabolic band with as many electrons and the same conductivity or Seebeck coefficient. Those are of the electrons alone, and count the undoped crystal's own among them.", "While one sign of carrier conducts, the coefficient depends on how the relaxation time changes with energy, and not on its length. The second set of values has scattering in proportion to the density of states, which in doped crystals missed measurements by more, nearly always falling short, and sometimes had the wrong sign.", "Doping only moves the Fermi level in the static crystal's bands, which is crude at 10²¹ per cm³. Phonon drag and polarons are left out, and whether the crystal can be so doped or so heated isn't calculated.", "The remaining notes are on the crystal's structure and ground state.", "Nearly all the compounds of Po from which the hull is built are copies of like elements' compounds, so a missing competing phase is likelier than usual.", "Without spin–orbit coupling, the gap in r²SCAN+rVV10 of a compound of Pb, Bi or Po can be far wider than the real one, as it is in PbTe and Bi₂Te₃.", "With spin–orbit coupling a gap in r²SCAN+rVV10 is usually too narrow, so it needn't be nearer the real one than the gap without."], "caution": "Some of these results are doubtful; see the notes after them.", "structure": {"cell": {"a": 6.288}, "sites": [["Zn", "4a", 0, 0, 0], ["Po", "4c", 0.25, 0.25, 0.25]], "relaxed_in": "r²SCAN+rVV10", "starting_structure": "a measured one from the Crystallography Open Database"}, "values": {"net_doping_per_cm3": [1e+18, 1e+19, 1e+20, 1e+21], "seebeck_coefficient_microvolt_per_K": {"300 K": [-83, -36, null, null], "600 K": [-76, -71, null, null], "900 K": [-66, -90, null, null]}, "seebeck_coefficient_with_scattering_by_density_of_states_microvolt_per_K": {"300 K": [-42, -4, null, null], "600 K": [-51, -12, null, null], "900 K": [-49, -24, null, null]}, "conductivity_over_relaxation_time_1e18_per_ohm_m_s": {"300 K": [0.71, 3.5, null, null], "600 K": [1.4, 3.4, null, null], "900 K": [2.3, 3.6, null, null]}, "undoped_seebeck_coefficient_microvolt_per_K": {"300 K": -69, "600 K": -64, "900 K": -59}, "undoped_seebeck_coefficient_with_scattering_by_density_of_states_microvolt_per_K": {"300 K": -67, "600 K": -58, "900 K": -53}, "undoped_conductivity_over_relaxation_time_1e18_per_ohm_m_s": {"300 K": 0.47, "600 K": 1.2, "900 K": 2.2}, "undoped_carriers_of_each_sign_per_cm3": {"300 K": 6.8e+17, "600 K": 2.4e+18, "900 K": 5.2e+18}, "fermi_level_above_the_conduction_band_bottom_eV": {"300 K": [0.1, 0.31, null, null], "600 K": [0.14, 0.3, null, null], "900 K": [0.19, 0.29, null, null]}, "conductivity_mass_in_electron_masses": {"300 K": [0.048, 0.08, null, null], "600 K": [0.063, 0.083, null, null], "900 K": [0.079, 0.091, null, null]}, "seebeck_mass_in_electron_masses": {"300 K": [0.038, 0.056, null, null], "600 K": [0.046, 0.058, null, null], "900 K": [0.055, 0.063, null, null]}, "highest_power_factor_over_relaxation_time_1e10_W_per_m_K2_s": {"300 K": 0.55, "600 K": 1.7, "900 K": 3.9}, "doping_at_that_power_factor_per_cm3": {"300 K": 2e+18, "600 K": 1e+19, "900 K": 3e+19}, "seebeck_coefficient_at_that_power_factor_microvolt_per_K": {"300 K": -69, "600 K": -69, "900 K": -71}, "gap_of_these_bands_eV": 0.0}, "ground_state": {"method": "r²SCAN+rVV10", "program": "dft", "energy_above_hull_meV_per_atom": 0, "magnetic_order": "none"}, "notes_on_the_results": {"notes": ["The bands are r²SCAN's, corrected by a fit to HSE06's own levels at 58 k-points. Near the edges the fit misses a point that is left out of it by about 3 meV, on average.", "The bands have next to no gap or overlap, against next to no gap or overlap in r²SCAN with spin–orbit coupling. A narrow gap or an overlap can change much with the method, and these results with it.", "Within 0.3 eV of their bottom, the conduction bands have minima at Γ (one valley).", "The undoped crystal's own electrons and holes change the coefficient by 10 μV/K or more up to 10¹⁸ per cm³ at 300 K, up to 10¹⁸ at 600 K and up to 10¹⁹ at 900 K, and the second set's often at heavier doping and lower temperature too. Those values hang on the gap, and on giving electrons and holes the same relaxation time.", "A null Seebeck coefficient at one doping is where the Fermi level would lie over 0.5 eV beyond the gap, which wasn't calculated.", "The highest power factor is sought among the dopings of 10¹⁷ to 10²¹ per cm³ that give the coefficient the carriers' own sign, and leave the Fermi level within 0.5 eV of the gap. At 900 K it is still rising at one of those limits. At 300, 600 and 900 K its coefficient is under 100 μV/K in size, so the carriers' own conduction of heat would leave a poor thermoelectric."]}, "run_times": {"this_property": ["r²SCAN single point, 2 runs (2 atoms): 1 s (5×5×5 k-mesh) and 3 s (9×9×9 k-mesh) on 4 vCPUs (AMD EPYC).", "r²SCAN single point with band energies, 3 runs (2 atoms, 7×7×7 k-mesh): from 2 s to 3 s (both of those: bands at 2 k-points) on 4 vCPUs (AMD EPYC), summing to 8 s.", "r²SCAN+SOC single point with band energies, 5 runs (2 atoms, 7×7×7 k-mesh): from 9 s (bands at 7 k-points) to 20 s (bands at 35 k-points) on 4 vCPUs, summing to 65 s.", "Gaussian-process model of a hybrid's correction to the bands, 3 runs: 1 to 2 s each on 4 vCPUs (AMD EPYC), summing to 5 s.", "HSE06+SOC single point with band energies, 2 runs (2 atoms, 5×5×5 k-mesh, light settings): 2.6 min (bands at 20 k-points) and 4.0 min (bands at 28 k-points) on 16 vCPUs (AMD EPYC).", "BoltzTraP2, band interpolation and Boltzmann transport (2 atoms, 6 bands, 80 irreducible k-points): 17 s on 4 vCPUs (AMD EPYC).", "BoltzTraP2, band interpolation and search for valleys (2 atoms, 6 bands, 80 irreducible k-points): 29 s on 4 vCPUs (AMD EPYC).", "Together these used 1.9 vCPU-hours."]}}